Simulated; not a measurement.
{"film": "organosilicate glass (SiCOH) with one methyl group to each Si", "guest": "K", "charge": "+1", "method": "Plane-wave PAW DFT in our DFT code, at Γ, in fixed periodic cells with one added atom of the guest. Many starts were proposed by a learned potential, and r²SCAN found every structure here, with a cutoff of 330 eV, coarse grids and a held total spin. Energies are single points at those structures, with a free spin and the program's search for lower electronic states, in r²SCAN, r²SCAN+rVV10 and PBEsol at 570 eV, and in HSE06 and DD-PBE0 at 510 eV. (The cutoffs are smooth, and the program's warnings quote their upper ends, 10% higher.) Another method may prefer another site, spin or path than r²SCAN's. DD-PBE0 is PBE0 with 1/ε∞ of exact exchange, here 0.47. A full shell with a wide gap was tested for a magnetic state only in r²SCAN. There is no spin–orbit coupling, and no thermal or zero-point term. A cell's highest filled and lowest empty Kohn–Sham levels are given where they lie at the guest, shifted for its images, which can put them outside the gap.", "cells": "The film is modelled by 5 periodic cells, with no surface, which were chosen from 12 for a low energy and a wide gap. Each was built from chosen groups, with no dangling bond, by Wooten, Winer and Weaire's bond switching on our own rough springs, at a chosen 1.3 g/cm³, so its chemistry is assumed, and a deposited film has more defects. The learned potential PET-MAD-S 1.6 then relaxed each, with or without a brief anneal, and kept whichever of 70 or more local disturbances lowered it, and r²SCAN+rVV10 relaxed it to zero stress. This record uses 3 of them.", "check_against_measurements": "This film and charge haven't been checked. In the method's main check, which it missed, singly charged ions' barriers in SiO₂ and As₂Se₃ were about a quarter too low. Six looser comparisons were from 56% too low to 31% too high, and four disputed or doubtful measurements were missed by factors of 2 to 9.", "known_errors": "Cells' barriers scatter by a median 21% of their mean. A missed chain leaves a barrier too high, and a missed site too low. Searched twice as hard from another seed, 11 barriers under 2.8 eV moved by a mean of 7% (37% at worst). Higher ones are usually too high: 11 moved by a mean of 12% (39% at worst), mostly downwards. The RPA, at r²SCAN's structures, differed from 113 full shells' barriers by a mean of 4%, and VASP's r²SCAN from 14 barriers by 1%. In cells four times as large, 9 barriers at charge +1 moved by a mean of 1.4%, and 3 other saddles weren't found again. Real films have rarer and deeper traps, and other defects, than a few small cells do.", "film_alone": {"atoms_in_a_cell": {"Si": 22, "C": 22, "O": 33, "H": 66}, "density_g_per_cm3": 1.5, "r²SCAN_permittivity_at_Γ_as_a_median_of_three_cells": {"static": 3.07, "optical": 2.14}, "gap_at_Γ_eV": {"r²SCAN": 6.06, "r²SCAN+rVV10": 5.91, "PBEsol": 5.47, "HSE06": 6.88, "DD-PBE0": 9.55}}, "definitions": "A cell's barrier is the highest top on the lowest chain of hops found that takes the guest from its lowest site to a site at least 10 Å away, and counts from the lowest site. The search, in r²SCAN, pulled the guest from the low sites in many directions, ran elastic bands between some of them, converged the saddles that mattered, and relaxed to both sides of each. The other methods were run only at the first site and r²SCAN's one or two highest tops, so they can miss their own highest. It's that atom's own barrier, with no field and no other defect. The charge is the whole cell's, and the barrier has no correction for its images. The film's strain energy is that of its atoms as they stand, with the guest taken away, over the untouched film. Its lasting change compares the last site with the first, each emptied and relaxed. Two of the film's atoms count as bonded up to 0.33 Å over their covalent radii's sum, unless both are Si, Ge, B or P and they share two or more N, O or C neighbours. A bond is listed as broken or made only if their distance also changes by over 0.5 Å, and a metal's contacts with metals, Si or Ge aren't listed.", "this_charge's_mean_energy_over_the_stablest_at_mid-gap_eV": {"r²SCAN": 0.0, "HSE06": 0.0}, "mean_barrier_eV": {"r²SCAN": 0.57, "r²SCAN+rVV10": 0.59, "PBEsol": 0.55, "HSE06": 0.56, "DD-PBE0": 0.55}, "methods_spread_percent_of_r²SCAN's": 7, "methods_agree_on_the_cells'_order": true, "rates": {"about": "log₁₀ of the rate a second of such a move, from each method's mean barrier, with an assumed prefactor of 10¹³ a second, no field, and the film and the charge unchanged. An error of 0.2 eV is 1.5 powers of ten at 400 °C.", "100 °C": {"r²SCAN": 5.3, "r²SCAN+rVV10": 5.0, "PBEsol": 5.6, "HSE06": 5.4, "DD-PBE0": 5.6, "r²SCAN's_slowest_and_fastest_cells": [3.7, 6.9]}, "400 °C": {"r²SCAN": 8.7, "r²SCAN+rVV10": 8.6, "PBEsol": 8.9, "HSE06": 8.8, "DD-PBE0": 8.9, "r²SCAN's_slowest_and_fastest_cells": [7.8, 9.6]}}, "by_cell": {"cell 1": {"search": "133 pulls and 10 bands met 54 sites and 14 converged saddles, in 6,699 force calls, of which the last 3,727 gained little or nothing.", "barrier_eV": {"r²SCAN": 0.69, "r²SCAN+rVV10": 0.72, "PBEsol": 0.72, "HSE06": 0.65, "DD-PBE0": 0.67, "RPA on r²SCAN's orbitals, at Γ only, with a screening cutoff of 400 eV": 0.7}, "r²SCAN": {"lowest_site": {"film's_bonds_changed": "none", "neighbours_Å": "O 2.58, O 2.70, O 2.72, O 2.74, O 2.81, O 2.97, O 2.97, O 3.12, O 3.16", "guest's_Bader_charge_e": 0.87, "cell's_moment_μB": 0, "film's_strain_energy_eV": 0.51, "atoms_within_3.6_Å_of_the_guest_xyz": "O -1.53 -0.81 1.92; O 2.20 -0.37 -1.52; O 0.90 -0.19 2.56; O 0.41 1.29 -2.38; O -1.97 0.22 -2.00; O -0.79 -2.07 -1.97; O -1.37 2.51 0.81; O 2.97 0.03 0.95; O -2.73 -1.56 -0.28; Si -0.64 -0.15 3.12; Si -2.25 -1.37 -1.82; Si 3.08 -1.02 -0.30; Si -1.19 1.48 -2.66; Si 2.02 1.00 -2.38; O 2.30 -2.35 0.20; Si -2.68 -1.80 1.33; Si 2.49 0.18 2.51"}, "highest_top": {"distance_from_the_lowest_site_Å": 5.4, "film's_bonds_changed_since_then": "none", "neighbours_Å": "H 2.44, H 2.58, H 2.62, O 2.70, H 2.82, O 3.10", "guest's_Bader_charge_e": 0.89, "cell's_moment_μB": 0, "film's_strain_energy_eV": 0.6, "atoms_within_3.6_Å_of_the_guest_xyz": "H -0.90 -1.96 -1.15; H -1.45 1.92 -0.95; H -0.47 2.55 0.42; O 0.50 -0.02 2.65; H 1.85 -2.10 0.36; C -0.79 2.72 -0.61; H -1.25 -0.82 -2.50; C -0.87 -1.80 -2.23; H 0.08 2.78 -1.27; H -2.90 -0.87 -0.60; O -0.47 -2.34 1.98; Si 0.87 -1.61 2.58; C 2.23 -1.82 1.35; H 0.16 -1.90 -2.57; H 2.20 2.25 -0.82; H 2.87 -0.94 1.24; O -1.75 1.31 2.54; H -3.35 0.77 -0.08; Si -0.35 1.19 3.36"}, "hops": [{"top_eV": 0.69, "neighbours_at_the_top_Å": "H 2.44, H 2.58, H 2.62, O 2.70, H 2.82, O 3.10", "next_site_eV": 0.38, "neighbours_there_Å": "H 2.69, H 2.76, H 2.77, O 2.96, O 3.08", "guest_moves_Å": 6.7, "film's_largest_move_Å": 2.8, "lesser_sites_passed": 2}, {"top_eV": 0.49, "neighbours_at_the_top_Å": "H 2.60, H 2.61, O 2.65, H 2.69, H 2.86, H 2.87, H 2.92, O 3.21", "next_site_eV": 0.05, "neighbours_there_Å": "H 2.59, O 2.66, O 2.74, O 2.76, H 2.90, O 2.92, O 3.06", "guest_moves_Å": 4.0, "film's_largest_move_Å": 1.0, "lesser_sites_passed": 1}, {"top_eV": 0.53, "top_is": "the highest point of a pull or a band, as no saddle converged", "neighbours_at_the_top_Å": "H 2.62, O 2.65, H 2.68, O 2.71, H 2.73, H 2.76, O 3.22", "next_site_eV": 0.02, "neighbours_there_Å": "O 2.70, O 2.71, H 2.83, O 2.83, H 2.85, O 2.91, O 3.16", "guest_moves_Å": 0.1, "film's_largest_move_Å": 1.6}, {"top_eV": 0.65, "neighbours_at_the_top_Å": "O 2.64, H 2.69, H 2.73, O 2.74, H 2.85", "next_site_eV": 0.53, "neighbours_there_Å": "O 2.65, H 2.73, H 2.74, H 2.75, H 2.78, O 2.78, H 2.84, O 3.11", "guest_moves_Å": 5.5, "film's_largest_move_Å": 1.5}], "film's_bonds_changed_at_the_end": "none", "lasting_change_in_the_film_eV": 0.0}}, "cell 2": {"search": "130 pulls and 3 bands met 54 sites and 6 converged saddles, in 5,356 force calls, of which the last 3,651 gained little or nothing.", "barrier_eV": {"r²SCAN": 0.58, "r²SCAN+rVV10": 0.59, "PBEsol": 0.54, "HSE06": 0.58, "DD-PBE0": 0.58}, "r²SCAN": {"lowest_site": {"film's_bonds_changed": "none", "neighbours_Å": "H 2.66, H 2.77, H 2.77, H 2.78, O 2.83, O 2.87, O 2.96", "guest's_Bader_charge_e": 0.91, "cell's_moment_μB": 0, "film's_strain_energy_eV": 0.4, "atoms_within_3.6_Å_of_the_guest_xyz": "H 0.34 -2.58 0.53; H -2.01 0.75 -1.75; H -0.96 -1.79 -1.89; H -0.47 0.76 2.64; O 2.23 1.73 0.27; O 1.08 1.69 -2.06; O -2.76 -0.71 0.80; H 0.74 -1.56 -2.45; H -1.64 1.89 1.92; C -1.51 1.08 2.64; Si 1.57 2.72 -0.88; C -0.28 -1.84 -2.74; H 0.24 -1.81 2.79; O 0.23 3.34 -0.20; H 1.48 -0.58 3.10; H 3.27 -1.24 0.23; C -3.08 0.72 -1.55; C -0.15 -3.54 0.40; H -0.96 -3.43 -0.33"}, "highest_top": {"distance_from_the_lowest_site_Å": 4.3, "film's_bonds_changed_since_then": "none", "neighbours_Å": "H 2.50, H 2.74, H 2.77, H 2.79, H 2.89, O 2.89, H 2.91, H 2.91, O 3.21", "guest's_Bader_charge_e": 0.91, "cell's_moment_μB": 0, "film's_strain_energy_eV": 0.59, "atoms_within_3.6_Å_of_the_guest_xyz": "H -0.54 -1.30 -2.06; H 1.65 1.61 1.48; H -1.79 0.76 1.97; H 1.16 -1.80 -1.79; H -1.68 2.18 0.87; O 1.59 1.51 -1.88; H 0.95 -0.74 2.65; H 0.72 2.78 0.49; C 0.15 -2.14 -2.01; C 1.72 2.43 0.76; O 0.32 -3.15 0.55; C -2.06 1.81 1.82; Si 2.71 1.98 -0.75; C 1.49 -1.69 2.67; H 2.38 -1.61 2.05; Si -0.43 -3.46 -0.85"}, "hops": [{"top_eV": 0.58, "neighbours_at_the_top_Å": "H 2.50, H 2.74, H 2.77, H 2.79, H 2.89, O 2.89, H 2.91, H 2.91, O 3.21", "next_site_eV": 0.06, "neighbours_there_Å": "O 2.77, H 2.77, H 2.78, O 2.79, H 2.82, O 3.27", "guest_moves_Å": 6.2, "film's_largest_move_Å": 2.1, "lesser_sites_passed": 2}, {"top_eV": 0.32, "neighbours_at_the_top_Å": "H 2.79, H 2.81, H 2.82, H 2.84, H 2.88, O 2.89, O 3.01, O 3.07", "next_site_eV": 0.17, "neighbours_there_Å": "H 2.60, O 2.76, H 2.78, O 2.79, H 2.85, O 2.90", "guest_moves_Å": 3.3, "film's_largest_move_Å": 2.0}, {"top_eV": 0.39, "top_is": "the highest point of a pull or a band, as no saddle converged", "neighbours_at_the_top_Å": "H 2.35, H 2.52, O 2.79, H 2.82, H 2.88, O 2.88, H 2.93, O 3.07", "next_site_eV": 0.13, "neighbours_there_Å": "H 2.65, H 2.71, O 2.72, O 2.82, H 2.83, O 2.91, O 3.29", "guest_moves_Å": 1.8, "film's_largest_move_Å": 1.3, "lesser_sites_passed": 1}, {"top_eV": 0.56, "neighbours_at_the_top_Å": "H 2.58, H 2.59, O 2.67, O 2.73, O 2.87, O 2.87, H 2.91", "next_site_eV": 0.27, "neighbours_there_Å": "H 2.58, O 2.64, H 2.67, H 2.73, O 2.76, O 2.77, H 2.85, O 2.89, O 3.16", "guest_moves_Å": 3.9, "film's_largest_move_Å": 1.6}], "film's_bonds_changed_at_the_end": "none", "lasting_change_in_the_film_eV": 0.0}}, "cell 3": {"search": "161 pulls and 8 bands met 47 sites and 18 converged saddles, in 6,381 force calls, of which the last 3,704 gained little or nothing.", "barrier_eV": {"r²SCAN": 0.45, "r²SCAN+rVV10": 0.46, "PBEsol": 0.4, "HSE06": 0.45, "DD-PBE0": 0.42}, "r²SCAN": {"lowest_site": {"film's_bonds_changed": "none", "neighbours_Å": "O 2.77, H 2.81, O 2.82, H 2.83, O 2.85, O 2.89, O 2.95", "guest's_Bader_charge_e": 0.9, "cell's_moment_μB": 0, "film's_strain_energy_eV": 0.38, "atoms_within_3.6_Å_of_the_guest_xyz": "O -1.62 2.13 0.70; H -2.32 0.26 -1.55; O 1.84 -2.00 0.75; H 0.32 -0.82 2.69; O 0.62 2.04 1.88; O 2.49 0.38 1.41; O -2.21 -1.81 0.74; H -1.20 1.41 -2.34; C -2.20 1.29 -1.91; H 2.67 1.43 -1.28; H 0.57 3.02 -1.18; C -0.61 -1.23 3.07; Si -1.39 -2.51 1.99; Si -0.84 2.75 2.00; Si 3.13 -1.10 1.22; H -1.29 -0.40 3.28; Si 2.14 1.68 2.35"}, "highest_top": {"distance_from_the_lowest_site_Å": 4.3, "film's_bonds_changed_since_then": "none", "neighbours_Å": "H 2.52, H 2.63, O 2.69, O 2.69, O 2.75, H 2.91, O 2.98", "guest's_Bader_charge_e": 0.89, "cell's_moment_μB": 0, "film's_strain_energy_eV": 0.61, "atoms_within_3.6_Å_of_the_guest_xyz": "H -1.40 -0.67 -1.98; H -2.24 -1.28 -0.52; O 2.68 -0.05 0.14; O -0.54 2.04 1.67; O 1.41 0.45 2.32; C -1.90 -1.53 -1.53; H 1.16 0.61 -2.59; O -2.54 1.54 0.09; H -2.07 -1.70 2.00; Si 0.36 1.52 2.96; O 0.66 -2.63 -2.03; C 2.15 1.03 -2.42; Si 2.93 0.37 1.70; Si -2.16 2.26 1.50; H 2.05 2.02 -1.97; Si 3.22 -0.08 -1.41; Si -0.86 -3.07 -1.61"}, "hops": [{"top_eV": 0.36, "neighbours_at_the_top_Å": "H 2.59, O 2.66, O 2.71, H 2.78, H 2.85", "next_site_eV": 0.18, "neighbours_there_Å": "O 2.69, O 2.70, H 2.71, H 2.73, H 2.85, H 2.86, O 2.86, O 3.14", "guest_moves_Å": 3.5, "film's_largest_move_Å": 0.8}, {"top_eV": 0.45, "neighbours_at_the_top_Å": "H 2.52, H 2.63, O 2.69, O 2.69, O 2.75, H 2.91, O 2.98", "next_site_eV": 0.15, "neighbours_there_Å": "H 2.63, O 2.72, O 2.81, H 2.83, H 2.92, O 3.04, O 3.11, O 3.13", "guest_moves_Å": 4.5, "film's_largest_move_Å": 2.1}, {"top_eV": 0.41, "top_is": "a site with next to no barrier beside it", "neighbours_at_the_top_Å": "H 2.58, H 2.61, O 2.69, O 2.73, H 2.80, O 2.86, O 3.03", "next_site_eV": 0.12, "neighbours_there_Å": "H 2.64, O 2.69, H 2.75, O 2.84, O 2.87, H 2.92, O 3.06", "guest_moves_Å": 0.4, "film's_largest_move_Å": 1.2, "lesser_sites_passed": 2}, {"top_eV": 0.32, "neighbours_at_the_top_Å": "H 2.60, H 2.68, H 2.70, O 2.74, O 2.85, H 2.93, O 2.96", "next_site_eV": 0.24, "neighbours_there_Å": "H 2.68, H 2.73, O 2.76, H 2.80, H 2.81, H 2.93, O 2.96, O 3.00", "guest_moves_Å": 3.2, "film's_largest_move_Å": 1.8}, {"top_eV": 0.33, "neighbours_at_the_top_Å": "H 2.62, H 2.71, H 2.75, O 2.78, H 2.86, O 2.88, O 2.89", "next_site_eV": 0.13, "neighbours_there_Å": "H 2.66, O 2.70, H 2.73, O 2.81, H 2.81, O 2.96, O 3.01, O 3.22", "guest_moves_Å": 3.1, "film's_largest_move_Å": 1.9}, {"top_eV": 0.44, "neighbours_at_the_top_Å": "H 2.63, H 2.65, H 2.73, O 2.76, O 2.76, H 2.76, O 2.92, H 2.92", "next_site_eV": 0.18, "neighbours_there_Å": "O 2.77, O 2.77, H 2.80, O 2.90, O 2.93, O 2.98, O 3.21", "guest_moves_Å": 6.1, "film's_largest_move_Å": 2.8, "lesser_sites_passed": 3}], "film's_bonds_changed_at_the_end": "none", "lasting_change_in_the_film_eV": 0.0}}}, "run_times": ["further relaxations at one charge, in r²SCAN at the searches' cutoff, in our DFT code, 3 runs (144 atoms): 791 to 932 s each on 8 vCPUs (AMD EPYC, Intel Xeon).", "a stretch of the search for hops, in r²SCAN at the searches' cutoff, in our DFT code, 8 runs (144 atoms): 265 to 7,577 s each on 8 vCPUs (AMD EPYC, Intel Xeon).", "single points in r²SCAN, with the search for lower states, in our DFT code, 9 runs (143 to 144 atoms): 85 to 301 s each on 8 vCPUs (AMD EPYC, Intel Xeon).", "single points in r²SCAN, then r²SCAN+rVV10, then PBEsol, with the search for lower states, in our DFT code, 9 runs (144 atoms): 66 to 97 s each on 8 vCPUs (AMD EPYC, Intel Xeon).", "single points in HSE06, then DD-PBE0, with the search for lower states, in our DFT code, 9 runs (144 atoms): 13 to 22 s each on one H200.", "relaxations of the film with the guest taken out, in r²SCAN at the searches' cutoff, in our DFT code, 3 runs (143 atoms): 269 to 320 s each on 4 vCPUs (AMD EPYC).", "single point with r²SCAN, then the RPA, in our DFT code, 3 runs (144 atoms): 40 to 42 s each on one H200."]}